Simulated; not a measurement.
{"formula": "Tb3OsO7", "space_group": "Cmcm", "property": "magnetic ground state among collinear orders", "method": {"name": "r²SCAN", "program": "our DFT code", "known_error": "On insulators without a U in our tests, it told rightly whether a magnet has a net moment or is an antiferromagnet in 124 of 135, missed measured ordered moments by 0.4 μB on average, and gave an order to 9 of 22 that really have none. Its competing phases and elements may have used one too. Put on one zero, their energies agreed within 0.13 meV per atom in nine of ten, but about one magnetic run in fifty ended in another state."}, "notes": ["The moments are spins alone, and a site's is that within a sphere whose radius is about 0.4 of its atom's shortest bond. That holds only a third to three quarters of a 4d or 5d ion's spin.", "A label such as O3 counts that element's sites, in the structure's order.", "The values with spin–orbit coupling rest on a further run, with no atom moved and the spins started along c. All the others leave it out. That run, and the one without it on the same k-points, are VASP's in r²SCAN, since our DFT code can't add it with our PAW files that hold 4f electrons in the core. VASP's hold them there too.", "Tb is calculated as trivalent, with its 4f electrons held in the core, so their moment and levels are left out. Its PAW file is pslibrary's, regenerated with an added f projector that was set by agreement with VASP.", "Tb's filled 4f level can really lie above the anions' bands, and narrow the gap greatly.", "With spin–orbit coupling a gap in r²SCAN is usually too narrow, so it needn't be nearer the real one than the gap without.", "The ground state's values with spin–orbit coupling are our DFT code's without it, plus the changes that VASP finds in r²SCAN, since our DFT code can't add it with our PAW files that hold 4f electrons in the core.", "The magnetic orders were compared without spin–orbit coupling, which is strong on Os, and can change which is lowest."], "caution": "Some of these results are doubtful; see the notes after them.", "structure": {"cell": {"a": 10.518, "b": 7.318, "c": 7.378}, "sites": [["Tb", "4a", 0, 0, 0], ["Tb", "8g", 0.2268, 0.2943, 0.25], ["Os", "4b", 0, 0.5, 0], ["O", "4c", 0, 0.4207, 0.25], ["O", "8g", 0.1329, 0.023, 0.25], ["O", "16h", 0.1274, 0.308, 0.5358]], "relaxed_in": "r²SCAN", "starting_structure": "a calculated one from the Materials Project"}, "values": {"magnetic_order_without_4f_moments": "antiferromagnetic", "kind_of_order_is_decided_in_this_method": true, "net_moment_without_4f_moments_μB_per_formula_unit": 0.0, "site_moments_without_4f_moments_μB": {"Os": [1.29, -1.29], "O3": [0.12, -0.12]}, "with_spin_orbit": {"sizes_of_spin_moments_without_4f_moments_μB": {"Os": 1.26}}, "without_it_on_the_same_k_points": {"sizes_of_spin_moments_without_4f_moments_μB": {"Os": 1.3}}, "list_of_orders": [{"order": "the ground state's order (spins opposed in all of the Os–Os pairs at 3.69 Å and half at 6.41 Å)", "energy_meV_per_magnetic_atom": -55}, {"order": "spins opposed in all of the Os–Os pairs at 3.69 Å and all at 6.41 Å", "energy_meV_per_magnetic_atom": -54}, {"order": "spins opposed in all of the Os–Os pairs at 3.69 Å and none at 6.41 Å", "energy_meV_per_magnetic_atom": -52}, {"order": "spins opposed in half of the Os–Os pairs at 3.69 Å and half at 6.41 Å", "energy_meV_per_magnetic_atom": -34}, {"order": "parallel spins", "energy_meV_per_magnetic_atom": 0}]}, "ground_state": {"method": "r²SCAN", "program": "our DFT code", "energy_above_hull_meV_per_atom": 0}, "notes_on_the_results": {"notes": ["By their coarse meshes of k-points, the list's energies can be several meV off.", "Spins are opposed in all of the Os–Os pairs at 3.69 Å. The spins form alternating (112) layers, 3.1 Å apart. The pairs that O bridges at over 140° are Os–O–Os at 3.69 Å (145°), all opposed.", "This is the lowest state found from ten collinear starts. The list's distances and energies, per Os, are from rougher runs with fewer k-points, on the structure relaxed from parallel spins. With the two compared states relaxed and with the full k-points, this state lies 72 meV per Os below parallel spins. The list leaves out further states, from −31 up.", "The ground state's band edges weren't searched for again with spin–orbit coupling, so its gap with that may be too wide.", "Without a U, the gap in r²SCAN of a compound with moments on an open d shell can be several times too narrow."]}}